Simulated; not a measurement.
{"formula": "ThOS", "space_group": "P4/nmm", "property": "relaxed structure and ground state", "method": {"name": "rVV10", "program": "VASP 6.6.1", "in_general": "The crystal is relaxed with density functional theory in VASP, a plane-wave PAW code, using rVV10, a nonlocal van der Waals functional, with spin. DFT starts from a learned potential's guess (PET-MAD or PET-OMat) where that lies near the starting structure, and from the starting structure too where the guess goes far. A few collinear magnetic orders are tried wherever a moment survives, and the relaxation keeps the starting symmetry unless such an order lowers it. All this is at 0 K, for perfectly ordered crystals, without zero-point energy, spin–orbit coupling or a Hubbard U. VASP gives the energies, forces and stresses, and our own optimiser moves the atoms and the cell, with the stress corrected for the finite cutoff."}, "notes": ["Thorium has no stable isotope, so this crystal is radioactive."], "structure": {"origin_choice": 2, "cell": {"a": 4.011, "c": 6.843}, "sites": [["Th", "2c", 0.25, 0.25, 0.2002], ["O", "2a", 0.75, 0.25, 0], ["S", "2c", 0.25, 0.25, 0.6381]], "relaxed_in": "rVV10", "starting_structure": "a measured one from the Crystallography Open Database", "before_relaxation": {"space_group": "P4/nmm", "origin_choice": 2, "cell": {"a": 3.958, "c": 6.747}, "sites": [["Th", "2c", 0.25, 0.25, 0.2008], ["O", "2a", 0.75, 0.25, 0], ["S", "2c", 0.25, 0.25, 0.6383]]}}, "values": {"volume_Å3_per_atom": 18.35, "density_g_per_cm3": 8.45, "formation_energy_eV_per_atom": -3.218, "band_gap_eV": 1.22, "least_direct_gap_eV": 1.22, "magnetic_order": "none"}, "measured": ["Measured at 100 K: a = 3.958 Å and c = 6.747 Å (Koscielski et al., Inorganic Chemistry, 2012; COD 4329799). The relaxed volume is 4.2% larger. In the measured cell, the relaxed fractional coordinates put every atom within 0.01 Å of its measured place."], "notes_on_the_results": {"notes": ["Relaxed ThOS: space group P4/nmm, 6 atoms in the primitive cell, 18.35 Å³ per atom, 8.45 g/cm³", "Neighbours: Th has 4 O at 2.43 Å and 5 S (1 at 3.00 and 4 at 3.04 Å) [1 more S at 3.85 Å]. O has 4 Th at 2.43 Å. S has 5 Th (1 at 3.00 and 4 at 3.04 Å). The shortest Th–Th distance is 3.94 Å.", "Formation energy: −3.218 eV per atom, from fcc Th (space group Fm-3m), O₂ molecules and orthorhombic S₈ (space group Fddd).", "Magnetism: no moments survive from a start with parallel spins.", "Band gap (rVV10): 1.22 eV, direct, at Γ."]}, "run_times": {"this_calculation": ["VASP, rVV10 single point, 2 runs (6 atoms): 36 s (75 k-points, spin-polarised, light settings) and 66 s (192 k-points) on 16 vCPUs (Intel Xeon).", "The learned potential PET-OMat, finite-difference Hessian to precondition DFT's relaxation (6 atoms): 11 s on 4 vCPUs (AMD EPYC).", "VASP, rVV10 relaxation (6 atoms, 75 k-points, 5 steps): 83 s on 16 vCPUs (Intel Xeon).", "VASP, rVV10 single point with band energies (6 atoms, 96 k-points, bands at 81 k-points): 46 s on 16 vCPUs (AMD EPYC).", "Together these used 62 vCPU-minutes."]}}